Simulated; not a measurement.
{"material": "amorphous Fe₇₉B₁₄Co₇", "nominal_atomic_percent": {"B": 14.0, "Co": 7.0, "Fe": 79.0}, "how_its_cells_were_made": "The learned potential PET-OMat-S 1.0 cooled 4 melts of about 100 atoms (starting temperature 2500 to 2800 K) at 68 to 77 K/ps, with its pressure corrected to DFT's, to 45% of their starting temperature, and then to 300 K in a few ps. VASP, in r²SCAN at one k-point, with collinear spin from a ferromagnetic start, then relaxed each glass's atoms and volume at 0 K. So fast a quench leaves more disorder than a real glass has, and the composition may really crystallise or unmix.", "cell": "Number 3 of 4. One cell's values scatter about the glass's.", "atoms_in_the_cell": {"B": 15, "Co": 7, "Fe": 81}, "structure": {"method": "A learned potential's quench, relaxed in r²SCAN by VASP.", "cubic_cell_side_angstrom": 10.404, "positions_angstrom": {"B": [[8.06, 3.97, 1.91], [0.86, 8.49, 1.76], [4.43, 3.6, 3.14], [5.78, 8.72, 7.22], [0.14, 2.38, 2.6], [9.18, 7.34, 6.14], [2.73, 2.0, 1.16], [4.26, 6.92, 4.13], [1.62, 5.57, 2.29], [2.48, 9.6, 3.87], [1.85, 8.36, 7.0], [5.53, 1.24, 8.35], [6.78, 3.63, 5.83], [5.78, 0.68, 5.36], [7.45, 6.0, 10.04]], "Co": [[8.45, 9.48, 9.21], [9.32, 3.22, 8.76], [3.59, 5.39, 3.04], [6.32, 6.7, 3.8], [4.41, 8.89, 3.33], [1.81, 0.97, 10.19], [0.75, 3.99, 6.72]], "Fe": [[3.6, 5.69, 8.55], [4.1, 1.58, 2.6], [3.41, 1.48, 8.3], [6.17, 0.35, 3.25], [4.62, 1.28, 0.05], [0.64, 7.61, 5.33], [5.38, 4.75, 4.75], [1.78, 1.27, 3.5], [6.86, 8.54, 2.49], [6.86, 7.94, 0.16], [5.36, 7.16, 5.95], [8.52, 7.68, 4.16], [4.96, 6.97, 1.85], [3.04, 3.78, 7.3], [2.86, 5.57, 0.55], [2.31, 7.52, 3.22], [7.3, 1.37, 9.56], [4.4, 7.55, 9.94], [10.07, 1.07, 4.62], [2.89, 3.36, 9.82], [3.24, 9.64, 9.62], [7.94, 6.22, 1.74], [9.16, 8.46, 1.48], [7.67, 0.01, 1.05], [5.43, 4.8, 7.16], [6.56, 9.15, 5.08], [5.06, 2.32, 6.45], [1.1, 2.39, 8.39], [10.37, 6.81, 2.97], [7.7, 1.52, 5.34], [2.05, 1.74, 6.19], [5.85, 2.5, 4.14], [9.57, 1.13, 7.19], [7.13, 3.84, 0.0], [7.47, 5.93, 5.99], [6.12, 4.64, 2.38], [0.36, 9.26, 3.56], [5.15, 3.22, 8.98], [0.42, 3.24, 4.52], [1.49, 10.26, 8.01], [2.68, 7.94, 0.95], [3.44, 5.7, 5.69], [1.54, 5.28, 4.35], [4.44, 3.61, 1.11], [3.26, 8.44, 5.45], [10.07, 4.42, 2.5], [3.82, 8.02, 7.7], [8.9, 3.59, 6.28], [5.0, 9.5, 1.13], [7.74, 8.18, 7.29], [3.84, 0.57, 4.73], [3.22, 3.23, 4.75], [7.16, 2.64, 7.66], [1.76, 7.47, 9.07], [9.84, 0.88, 9.64], [8.42, 2.09, 3.11], [5.44, 5.43, 10.29], [0.6, 6.52, 0.7], [6.13, 6.89, 8.4], [2.48, 10.14, 1.78], [6.94, 0.2, 7.18], [0.77, 3.05, 0.5], [8.96, 2.42, 0.86], [2.14, 3.49, 2.5], [9.1, 9.52, 5.77], [9.72, 5.92, 7.58], [1.33, 9.94, 5.65], [5.78, 9.6, 9.12], [7.61, 4.95, 8.29], [10.28, 8.49, 7.64], [1.65, 6.26, 6.99], [9.27, 4.87, 0.07], [7.88, 4.28, 4.09], [0.61, 9.18, 10.25], [8.47, 10.07, 3.44], [10.31, 0.44, 1.77], [9.74, 5.58, 5.06], [9.13, 7.21, 9.63], [1.08, 4.91, 9.08], [4.42, 10.26, 6.94], [6.49, 2.14, 1.6]]}}, "density": {"method": "The volume that VASP's r²SCAN gave after the learned potential's quench.", "known_error": "Against 31 measured amorphous metals it was 3% high on average, and its root-mean-square error in a change was 9%.", "g_per_cm3": 7.52}}